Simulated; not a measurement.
{"formula": "Cs3CuCd2Cl9", "space_group": "C2/m", "property": "relaxed structure and formation energy", "method": {"name": "r²SCAN+U+rVV10 (U = 3 eV on Cu)", "program": "dft", "known_error": "On oxides, oxysalts and halides of mono- and divalent Cu in our tests, each left out of the fit of its elements' energies, it missed measured formation enthalpies by 0.02 eV per atom on average. Its competing phases and elements may have used any of our builds. Put on one zero, their energies agreed within 0.13 meV per atom in nine of ten, but about one magnetic run in fifty ended in another state."}, "notes": ["A learned potential took the relaxation's first steps, and DFT finished it. No distortion of lower symmetry was looked for, except any that an order of spins or orbitals brings, so the crystal may be unstable against one.", "The hull is built from a list of measured and predicted phases of these elements, in the same method. Most of those were relaxed by a learned potential and then loosely by DFT, which in a few left the potential's cell as it was.", "The energies of the metals with a U, and of O₂, F₂ and Cl₂, each have a shift that is fitted to measured formation enthalpies.", "A label such as Cs1 counts that element's sites, in the structure's order.", "The formation energy is relative to bcc Cs, Cu's fitted energy, hcp Cd and Cl₂'s fitted energy.", "Our list of phases has no other structure of this formula, so none was compared.", "Its gap is called direct or indirect in the zone of the magnetic cell, which is twice as large as the crystal's primitive cell and folds its bands.", "In our tests on five chlorides and bromides, the gap in r²SCAN with a U was up to 1.5 eV too narrow.", "r²SCAN+U+rVV10 can choose the wrong magnetic order, or give one to a crystal that really has none.", "With a U, an order of the d orbitals can distort a crystal far more than it really does."], "caution": "Some of these results are doubtful; see the notes after them.", "structure": {"cell": {"a": 12.723, "b": 7.172, "c": 8.896, "beta": 91.74}, "sites": [["Cs", "2a", 0, 0, 0], ["Cs", "4i", 0.33, 0, 0.6676], ["Cu", "2c", 0, 0, 0.5], ["Cd", "4i", 0.3368, 0, 0.1749], ["Cl", "2b", 0, 0.5, 0], ["Cl", "4e", 0.25, 0.25, 0], ["Cl", "4i", 0.1786, 0, 0.3383], ["Cl", "8j", 0.0711, 0.2316, 0.658]], "relaxed_in": "r²SCAN+U+rVV10 (U = 3 eV on Cu)", "before_relaxation": {"source": "a calculated one from the Alexandria database", "space_group": "P-3m1", "cell": {"a": 7.369, "c": 9.047}, "sites": [["Cs", "1a", 0, 0, 0], ["Cs", "2d", "1/3", "2/3", 0.3336], ["Cu", "1b", 0, 0, 0.5], ["Cd", "2d", "1/3", "2/3", 0.8229], ["Cl", "3e", 0.5, 0, 0], ["Cl", "6i", 0.1601, 0.8399, 0.6575]]}}, "values": {"formation_energy_eV_per_atom": -1.654, "energy_above_hull_meV_per_atom": 19, "band_gap_eV": 1.01, "gap_is_direct": false, "least_direct_gap_eV": 1.14, "density_g_per_cm3": 4.12, "volume_Å3_per_atom": 27.05, "magnetic_order": "antiferromagnetic", "kind_of_order_is_decided_in_this_method": true, "net_moment_μB_per_formula_unit": 0.0, "dimensions_of_bonding": 3, "is_polar": false, "nearest_neighbours_Å": {"Cu–Cl": 2.34, "Cd–Cl": 2.52, "Cs–Cl": 3.46}, "neighbours": {"Cs1 and Cs2": "12 Cl at 3.46 to 3.73 Å [CsCl₁₂ cuboctahedron]", "Cu": "6 Cl (4 at 2.34 and 2 at 2.73 Å) [CuCl₆ octahedron, uneven bonds]", "Cd": "6 Cl at 2.52 to 2.68 Å [CdCl₆ octahedron]", "Cl1 and Cl2": "2 Cd at 2.60 to 2.63 Å (180° apart) and 4 Cs at 3.59 to 3.65 Å", "Cl3": "1 Cd at 2.52 Å, 1 Cu at 2.73 Å (Cd–Cl–Cu 177°) and 4 Cs (1 at 3.46, 2 at 3.59 and 1 at 3.72 Å)", "Cl4": "1 Cu at 2.34 Å, 1 Cd at 2.68 Å (Cu–Cl–Cd 176°) and 4 Cs at 3.61 to 3.73 Å"}, "lowest_mixture_of_other_formulas": [{"formula": "CsCdCl3", "space_group": "P6_3/mmc", "share_of_atoms": 0.667, "formation_energy_eV_per_atom": -1.796, "structure_is_from": "the Materials Project"}, {"formula": "CsCuCl3", "space_group": "P6_122", "share_of_atoms": 0.333, "formation_energy_eV_per_atom": -1.427, "structure_is_from": "the Materials Project"}], "energy_above_that_mixture_meV_per_atom": 19}, "notes_on_the_results": {"notes": ["The crystal's relaxation began in space group P-3m1 with 15 atoms in the primitive cell, and didn't keep that symmetry.", "Through its 6 Cl, Cu shares corners with 6 Cd. Through its 6 Cl, Cd shares corners with 3 Cu and 3 Cd (Cd–Cl–Cd 180°). That count leaves out Cs.", "Occupations of the d shells' natural orbitals, out of 1 for each spin, with U = 3 eV on Cu: Cu, majority 1.00 × 3, 0.99 × 2 and minority 1.00 × 3, 0.99, 0.45.", "The electrons with a U may settle in several states, and this is the lowest that a search found in this cell. The orbitals with a U have less symmetry than the starting structure, and the atoms were free to follow."]}, "run_times": {"relaxation_and_ground_state": ["The learned potential PET-MAD, first guess at the structure, which DFT may not use (15 atoms): 16 s on 4 vCPUs (AMD EPYC).", "r²SCAN+U+rVV10 single point (15 atoms, 36 k-points, spin-polarised): 60 s on 4 vCPUs (Intel Xeon).", "r²SCAN+U+rVV10 search for the lowest filling of the orbitals, 2 runs (15 atoms, 9 k-points, spin-polarised, light settings): 42 s to 6.8 min each on 4 vCPUs (Intel Xeon).", "r²SCAN+U+rVV10 search for the lowest filling of the orbitals (30 atoms, 4 k-points, spin-polarised, light settings): 24 s on 16 vCPUs (Intel Xeon).", "r²SCAN+U+rVV10 single point, 6 runs (15 atoms, 36 k-points): from 32 s (spin-polarised) to 70 s (light settings) on 4 vCPUs (Intel Xeon), summing to 4.7 min.", "r²SCAN+U+rVV10 single point, 17 runs (spin-polarised): from 6 s (15 atoms, 36 k-points, light settings) to 64 s (30 atoms, 72 k-points) on 16 vCPUs (Intel Xeon), summing to 6.2 min.", "r²SCAN+U+rVV10 relaxation, 3 runs (15 atoms, spin-polarised): from 27 s (48 k-points, 6 steps) to 41 s (48 k-points, 5 steps) on 16 vCPUs (Intel Xeon), summing to 1.7 min.", "r²SCAN+U+rVV10 single point with band energies, 2 runs (30 atoms, 72 k-points, spin-polarised): 96 s (bands at 52 k-points) and 4.1 min (bands at 83 k-points) on 16 vCPUs (Intel Xeon).", "Together these used 4.6 vCPU-hours."]}}